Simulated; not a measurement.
{"formula": "La2NiCuCd4", "space_group": "Amm2", "property": "optical response and colour of a metal", "method": {"name": "r²SCAN", "program": "dft", "known_error": "In our tests on 21 metals, its reflectance near 633 nm missed the measured one by 4 percentage points in the median, but by 19 to 28 in copper, TiN and AuAl₂, and in an earlier test by 38 in VN."}, "notes": ["The spectrum is that of independent particles, without local fields or spin–orbit coupling. The free electrons' damping isn't calculated, but taken as 0.1 eV. The transitions between bands are smeared by 0.1 eV, and their lifetimes, which would smooth peaks and dips, are left out.", "A reflectance is a flat surface's at normal incidence, and the colour is that of its mirror reflection in daylight. They and ε are means over polarisations. The film is free-standing and has that mean ε, and the sunlight is AM1.5G. The sphere is far smaller than the wavelength, and a value for a range is a mean over photon energy.", "r²SCAN misplaces the f levels of La, so the transitions from or to them are unreliable.", "The lowest plasmon is taken as the first energy at which ε₁ rises through zero with an ε₂ under 2, or under 5 if that zero is sharp. The strongest peak of energy loss can lie far higher. Over 8 eV ε₁ often grazes zero, so the plasmon can be many eV wide, and another zero could have counted. Its energy hasn't been tested against measurement."], "structure": {"cell": {"a": 8.025, "b": 4.431, "c": 9.91}, "sites": [["La", "2a", 0, 0, 0], ["La", "2b", 0.5, 0, 0.1146], ["Ni", "2a", 0, 0, 0.2661], ["Cu", "2b", 0.5, 0, 0.8264], ["Cd", "4c", 0.1947, 0, 0.7048], ["Cd", "4c", 0.2998, 0, 0.4041]], "relaxed_in": "r²SCAN", "starting_structure": "a calculated one from the Open Quantum Materials Database"}, "values": {"unscreened_plasma_energy_of_free_electrons_eV": 3.06, "least_unscreened_plasma_energy_over_polarisations_eV": 1.83, "polarisation_of_plasmon_and_onset": "along b", "lowest_plasmon_eV": 12.02, "interband_onset_eV": null, "reflectance_percent": {"450 nm": 57, "550 nm": 63, "633 nm": 60, "650 nm": 59}, "permittivity_at_633_nm": {"ε1": 0.19, "ε2": 31}, "interband_ε2": {"0.5 eV": 47, "0.75 eV": 36, "1 eV": 30, "1.25 eV": 25, "1.5 eV": 22, "2 eV": 30, "3 eV": 12, "5 eV": 5.9}, "colour_CIELAB": {"L*": 83, "a*": -2, "b*": 4, "C*": 5}, "sunlight_absorbed_by_an_opaque_piece_percent": 41, "daylight_through_a_10_nm_film_percent": 18, "width_of_hyperbolic_range_eV": 0.0, "absorption_of_a_small_sphere_in_water_um2_per_um3": {"400 to 700 nm": 16, "700 to 1350 nm": 5.2}, "mean_interband_ε2_from_800_to_2500_nm": 31}, "ground_state": {"method": "r²SCAN", "program": "dft", "energy_above_hull_meV_per_atom": 2, "magnetic_order": "none"}, "notes_on_the_results": {"notes": ["The free electrons' plasma energy is 3.06 eV (3.3 along a, 3.7 along b and 1.8 along c). The plasmon is given for light polarised along b, where the crystal conducts best. That polarisation's ε₁ first rises through zero at 1.48 eV, but with an ε₂ of 22 that is too damped to count as a plasmon. The lowest zero that is sharp, or has little loss, is the plasmon at 12.02 eV.", "Up to 8 eV, the mean ε₂ of the transitions between bands has a local peak of 32 at 1.9 eV. For light polarised along b, the ε₂ of the transitions between bands is already over 1 at 0.3 eV, the lowest energy that is looked at, so no onset is given. A clear window, in which it stays under 1 just above the plasmon, is looked for only where the plasmon lies under 5 eV.", "At 633 nm, by axis, ε is 3.6 + 24i along a, −4.8 + 25i along b and 1.8 + 45i along c. Depending on the polarisation, it reflects 55% along a, 61% along b and 65% along c, a contrast of 10 points.", "The absorption of a small sphere of it in water has no strong, clear peak between 0.5 and 5 eV, but rises to 85 μm² per μm³ by 5 eV. The sphere's plasmon needs ε₁ near −3.5 and a small ε₂.", "From 0.3 eV, the lowest energy that is looked at, to 1.47 eV, ε₁ is negative for one polarisation and positive for another, and that is the widest of several such stretches. But to count as hyperbolic it has to be larger in size than ε₂ in both, and no such range is 0.05 eV wide. Within that stretch it comes nearest at 0.52 eV, where ε is −45 + 48i along a, −31 + 64i along b and 31 + 45i along c."]}, "run_times": {"this_property": ["r²SCAN single point with independent-particle optics (8 atoms, 400 k-points, 200-point k-mesh for the optics, 150 bands, k·p interpolation between the k-points): 3.8 min on 4 vCPUs (Intel Xeon)."]}}